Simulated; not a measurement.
{"formula": "ZrRuIrGa", "space_group": "F-43m", "property": "electronic permittivity and Born charges", "method": {"name": "HSE06 perturbation theory, with the ions held, on the structure from r²SCAN", "program": "dft", "known_error": "In our tests of HSE06 on 19 crystals without moments, the electronic permittivity was typically 2% from the measured one, and at worst 35% too low."}, "notes": ["HSE06, or a U, can also open a gap in a crystal that is really a metal, and an insulator's response then doesn't apply to it.", "The indices and the reflectance, at normal incidence, hold well below the gap and above the vibrations, and the polarisability is by Clausius and Mossotti's relation.", "The structure's stability wasn't tested in HSE06.", "The remaining notes are on the crystal's structure and ground state.", "The ground state's two gaps alone don't show whether spin–orbit coupling has inverted the bands."], "caution": "Some of these results are doubtful; see the notes after them.", "structure": {"cell": {"a": 6.285}, "sites": [["Zr", "4a", 0, 0, 0], ["Ru", "4c", 0.25, 0.25, 0.25], ["Ir", "4d", 0.75, 0.75, 0.75], ["Ga", "4b", 0.5, 0.5, 0.5]], "relaxed_in": "r²SCAN", "starting_structure": "a calculated one from the Open Quantum Materials Database"}, "values": {"electronic_permittivity": 31.4, "refractive_index": 5.6, "principal_refractive_indices": [5.604, 5.604, 5.604], "birefringence": 0.0, "reflectance_below_the_gap": 0.486, "electronic_polarisability_Å3_per_formula_unit": 13.5, "electronic_permittivity_tensor": [[31.4, 0, 0], [0, 31.4, 0], [0, 0, 31.4]], "born_charges_e": [{"site": "Zr", "mean": 5.54}, {"site": "Ru", "mean": -4.07}, {"site": "Ir", "mean": -4.47}, {"site": "Ga", "mean": 3.01}]}, "ground_state": {"method": "r²SCAN", "program": "dft", "energy_above_hull_meV_per_atom": 0, "magnetic_order": "none"}, "notes_on_the_results": {"notes": ["The crystal has no gap in r²SCAN, and a separate run found one of 0.29 eV in HSE06. In our tests on eight semiconductors of Ru or Ir, HSE06's gaps were 0.3 eV wider than measured on average, and r²SCAN's were the nearer in six. Band gap in HSE06, with spin–orbit coupling: 0.22 eV, against 0.29 eV without it. With it the least direct gap is 0.28 eV.", "Where the gap without exact exchange is narrow or closed, as it is here, HSE06's electronic permittivity can be far off.", "The remaining notes are on the crystal's structure and ground state.", "The ground state's bands, in r²SCAN, touch or overlap only slightly, and that functional can close a real gap."]}, "run_times": {"this_property": ["HSE06 single point (4 atoms, 5×5×5 k-mesh): 5 s on 16 vCPUs (AMD EPYC).", "HSE06 DFPT permittivity and Born charges with their ground state (4 atoms, 5×5×5 k-mesh, 12×12×12 non-uniform k-mesh for the field's response in a reduced basis, 3×3×3 k-mesh for the exact exchange in that response): 2.8 min on 16 vCPUs (Intel Xeon).", "Together these used 46 vCPU-minutes."]}}